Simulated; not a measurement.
{"formula": "Cs3Cu2MnBr8", "space_group": "P-3m1", "property": "band gap", "method": {"name": "HSE06, without phonons or spin–orbit coupling", "program": "dft", "known_error": "In our tests HSE06 and r²SCAN disagreed on which magnets are half-metals, as on Co₂MnSi and Co₂FeSi, and we have no test of one spin's gap against measurement."}, "notes": ["HSE06 exaggerates a metal's splitting of the spins, and can make a half-metal of one that really has no such gap, or no moments.", "The calculation keeps the crystal's symmetry, so it could miss a gap that needs orbitals or charges to order, or atoms to pair.", "The remaining notes are on the crystal's structure and ground state.", "r²SCAN binds monovalent Cu in halides too weakly against divalent Cu and the metal, by 0.3 to 0.5 eV for each Cu atom in our tests against measurement. So it makes the real CuCl, CuBr and CuI unstable, and halides with less Cu too stable.", "r²SCAN+U+rVV10 can choose the wrong magnetic order, or give one to a crystal that really has none."], "caution": "The crystal's structure or ground state is in some doubt; see the notes after the results.", "values": {"band_gap_eV": 0.0, "gap_of_one_spin_eV": 4.32, "sizes_of_the_largest_moments_within_atomic_spheres_μB": {"Mn": 4.46, "Cu": 0.21}}, "structure": {"cell": {"a": 7.435, "c": 9.774}, "sites": [["Cs", "1a", 0, 0, 0], ["Cs", "2d", "1/3", "2/3", 0.3643], ["Cu", "2d", "1/3", "2/3", 0.7797], ["Mn", "1b", 0, 0, 0.5], ["Br", "2d", "1/3", "2/3", 1.0145], ["Br", "6i", 0.1628, 0.8372, 0.6677]], "relaxed_in": "r²SCAN+U+rVV10 (U = 1.7 eV on Mn)", "starting_structure": "a calculated one from the Alexandria database"}, "ground_state": {"method": "r²SCAN+U+rVV10", "program": "dft", "energy_above_hull_meV_per_atom": 49, "band_gap_eV": 0.0, "magnetic_order": "ferrimagnetic", "kind_of_order_is_decided_in_this_method": false}, "notes_on_the_results": {"notes": ["It is a half-metal in HSE06: the minority spin has a gap of 4.32 eV, with the Fermi level about 0.7 eV above the gap's lower edge.", "In r²SCAN+U+rVV10 it is a half-metal too.", "The remaining notes are on the crystal's structure and ground state.", "The magnetic order is undecided, since the lowest states are too close to rank with confidence.", "The Mn ions lie on a symmetry axis and, by a rough count from the net moment, may have their d level partly filled. Uniform strains that split it led to no clearly lower state, but no run started from a Jahn–Teller distortion that alternates from ion to ion. So r²SCAN+U+rVV10 could have missed a gap that needs such a distortion, or an order of the orbitals or charges.", "The ground state's Fermi level lies about 0.1 eV below a gap of about 2.5 eV, with 1 hole between them for every 14 atoms.", "The crystal comes out as a metal with its U, which suits insulators: a U favours moments, and an order of charges or orbitals that would open a gap can be missed."]}, "run_times": {"this_property": ["HSE06 single point with band energies (14 atoms, 36 k-points, bands at 3 k-points, spin-polarised): 98 s on 16 vCPUs (Intel Xeon).", "HSE06 single point with band energies (14 atoms, 36 k-points, bands at 3 k-points, spin-polarised): 62 s on 32 vCPUs (Intel Xeon).", "PBEsol+U single point, 2 runs (14 atoms, 9 k-points, spin-polarised): 9 to 11 s each on 4 vCPUs (Intel Xeon).", "PBEsol+U search for the lowest filling of the orbitals (14 atoms, 9 k-points, spin-polarised, light settings): 15 s on 4 vCPUs (Intel Xeon).", "Together these used 62 vCPU-minutes."]}}